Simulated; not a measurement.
{"formula": "NaLuS2", "space_group": "R-3m", "property": "electric field gradients and quadrupole couplings", "method": {"name": "r²SCAN", "program": "dft", "known_error": "In our tests on 74 crystals, 83 quadrupole couplings of various elements lay typically 10% from the measured ones, and within 25% four times in five, though small ones can be far off."}, "notes": ["The gradients are for atoms at rest. Vzz is the tensor's principal value of largest size. A coupling is the size of eQVzz/h, for the isotope's tabulated quadrupole moment Q (Stone, IAEA, INDC(NDS)-0833, 2021).", "Spin–orbit coupling is left out, which can move the gradients at and beside Lu. In our tests it moved some heavy elements' by next to nothing, and Bi's in Bi₂Se₃ by over half.", "The remaining notes are on the crystal's structure and ground state.", "The gap in r²SCAN is typically 20 to 30% too narrow, by our tests."], "values": {"sites": {"Na": {"Vzz_1e21_V_per_m2": -0.2, "asymmetry": 0.0, "Vzz_axis": "along c", "isotope": "23Na", "quadrupole_coupling_size_MHz": 0.513, "highest_NQR_line_MHz": 0.256}, "Lu": {"Vzz_1e21_V_per_m2": 2.57, "asymmetry": 0.0, "isotope": "175Lu", "quadrupole_coupling_size_MHz": 217, "highest_NQR_line_MHz": 46.5}, "S": {"Vzz_1e21_V_per_m2": -0.11, "asymmetry": 0.0, "isotope": "33S", "quadrupole_coupling_size_MHz": 0.184, "highest_NQR_line_MHz": 0.092}}}, "structure": {"cell": {"a": 3.886, "c": 19.825}, "sites": [["Na", "3a", 0, 0, 0], ["Lu", "3b", 0, 0, 0.5], ["S", "6c", 0, 0, 0.2414]], "relaxed_in": "r²SCAN", "starting_structure": "a measured one from the Crystallography Open Database"}, "ground_state": {"method": "r²SCAN", "program": "dft", "energy_above_hull_meV_per_atom": 0, "magnetic_order": "none"}, "run_times": {"this_property": ["r²SCAN single point with electric field gradients (4 atoms, 500 k-points): 6 s on 4 vCPUs (AMD EPYC)."]}}